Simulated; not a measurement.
{"formula": "CdSnP2", "space_group": "I-42d", "property": "sound speeds, the Debye temperature, and rough estimates of the thermal conductivity", "method": {"name": "Christoffel's equation for sound, starting from the crystal as relaxed in rev-vdW-DF2", "program": "VASP 6.6.1", "run_in": "rev-vdW-DF2", "by_quantity": ["Debye temperature, longitudinal speed of sound, transverse speed of sound: rev-vdW-DF2, from the elastic constants"], "in_general": "The elastic constants, from strained cells in the ground state's own method, give the speeds and the Debye temperature. Cahill's model gives the conductivity of a glass, and Slack's formula a rough one for the crystal, with no scattering calculated and the anharmonicity guessed from Poisson's ratio. In our test on 51 measured crystals, with r²SCAN's elastic constants, Slack's was typically off by a factor of 2.6, either way. The ground state's own program gives the stresses. Our own scripts fit the elastic constants to them, and apply the published formulas."}, "values": {"longitudinal_sound_speed_of_a_polycrystal_in_km/s": 4.54, "shear_sound_speed_of_a_polycrystal_in_km/s": 2.44, "Debye_mean_of_the_sound_speeds_in_km/s": 2.7, "highest_sound_speed_in_any_direction_in_km/s": 4.84, "lowest_sound_speed_in_any_direction_in_km/s": 1.93, "acoustic_impedance_of_a_polycrystal_in_MRayl": 21.5, "Debye_temperature_from_the_elastic_constants_in_K": 272, "least_lattice_thermal_conductivity_at_300_K_by_Cahill's_model_in_W/(m_K)": 0.57, "lattice_thermal_conductivity_at_300_K_by_Slack's_formula_in_W/(m_K)": 3.7}, "structure": {"cell": {"a": 5.942, "c": 11.653}, "sites": [["Cd", "4a", 0, 0, 0], ["Sn", "4b", 0, 0, 0.5], ["P", "8d", 0.2549, 0.25, 0.125]], "relaxed_in": "rev-vdW-DF2", "starting_structure": "a calculated one from the Materials Project"}, "notes_on_the_results": {"notes": ["Sound, from the elastic constants by VASP's rev-vdW-DF2: in a polycrystal 4.54 km/s lengthwise and 2.44 in shear, from a bulk modulus of 59.9 GPa, a shear modulus of 28.2 GPa and a density of 4.73 g/cm³. Its acoustic impedance is 21.5 MRayl.", "The three waves' speeds in km/s are 4.22, 2.85 and 2.84 along a; 4.18, 2.85 and 2.85 along c. Over all directions they range from 1.93 to 4.84.", "Debye temperature: 272 K, from a mean speed of 2.70 km/s, which is over the single crystal's directions and weights the slowest waves most.", "Cahill's model gives 0.57 W/(m K) at 300 K for the conductivity that its lattice would have as a glass, which is roughly the least that it could have.", "Slack's formula gives 3.7 W/(m K) at 300 K, for 8 atoms in the primitive cell and a Grüneisen parameter of 1.75, which is only guessed from Poisson's ratio, 0.30. No scattering of phonons was calculated."]}, "run_times": {"this_calculation": ["The learned potential PET-OMat, finite-difference Hessian to precondition DFT's relaxation, 4 runs (8 atoms): 10 to 11 s each on 4 vCPUs (AMD EPYC), summing to 42 s.", "VASP, rev-vdW-DF2 relaxation in a fixed cell for the elastic constants, 4 runs (8 atoms, 12×12×12 k-mesh): from 10 min (2 steps) to 32 min (3 steps) on 16 vCPUs (AMD EPYC), summing to 80 min.", "Together these used 22 vCPU-hours."]}}